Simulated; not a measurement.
{"formula": "Mg2Sb", "space_group": "P4/nmm", "property": "orbital make-up of the electronic states", "method": {"name": "r²SCAN, with Löwdin's projections of the states", "program": "our DFT code", "known_error": "In our tests on 61 crystals, our DFT code and VASP agreed within 0.05 eV on a centre and 1 point on a share nine times in ten, but another choice of orbitals often changes a share by 10 to 60% of itself, and typically moves a centre by 0.1 eV, or by 0.3 for an early metal's d and 0.7 for a metal's p."}, "notes": ["Our DFT code projects the states on free atoms' orbitals, made orthogonal by Löwdin's method, and our own script averages over energy, so counts and shares are approximate.", "A shell's centre is the mean energy of the middle 80% of its filled states, over all its element's atoms, and its marks are the means around their 10% and 90% points. Its count includes its share of the bonds, so a formally empty shell has one too.", "Energies are from the Fermi level, and states are counted down to −17 eV. A shell may have gaps between its marks, so its centre is a mean and needn't be a level. Weight in a distant band can pull a mark far out, and the centre too.", "Densities of states are of both spins, and are converged to about 5%, except beside narrow peaks and in dips. Those at the Fermi level are averaged over about 0.1 eV, so beside a steep edge they take in its tail.", "These states are calculated without spin–orbit coupling, which would split Sb 5p."], "caution": "Some of these results are doubtful; see the notes after them.", "structure": {"origin_choice": 2, "cell": {"a": 4.451, "c": 7.244}, "sites": [["Mg", "2a", 0.75, 0.25, 0], ["Mg", "2c", 0.25, 0.25, 0.3308], ["Sb", "2c", 0.25, 0.25, 0.7319]], "relaxed_in": "r²SCAN", "starting_structure": "a calculated one from the Alexandria database"}, "values": {"filled_shells": {"Sb 5s": {"electrons_per_atom": 1.8, "centre_eV": -10.4, "lower_mark_eV": -11.1, "upper_mark_eV": -6.8}, "Sb 5p": {"electrons_per_atom": 4.7, "centre_eV": -3.73, "lower_mark_eV": -5.7, "upper_mark_eV": -2.1}}, "states_at_the_fermi_level_per_eV_per_atom": 0.37, "mean_states_per_eV_per_atom_in_ranges_from_the_fermi_level": {"−1.5 to 0 eV": 0.2, "−0.3 to 0 eV": 0.35, "0 to 0.3 eV": 0.41, "0 to 1.5 eV": 0.46}, "shares_at_the_fermi_level_percent": {"Sb 5p": 19, "Sb 5s": 4, "the rest": 76}, "states_at_the_fermi_level_per_eV_per_atom_of_its_element": {"Sb 5s": 0.047, "Sb 5p": 0.22}}, "ground_state": {"method": "r²SCAN", "program": "our DFT code", "energy_above_hull_meV_per_atom": 143, "magnetic_order": "none"}, "notes_on_the_results": {"notes": ["Within 1.5 eV of the Fermi level the density of states, per eV and atom and averaged over about 0.1 eV, is highest (0.54) at +0.75 eV. Within 1.5 eV of the Fermi level it is lowest (0.073) at the lower end of that range.", "The rest of the states lies in shells that aren't named, such as most elements' outer s, or in no orbital, as between the atoms. At the Fermi level it is so large that the named shells are a poor description. Most metals' empty p shells aren't projected on, so their neighbours' counts and shares take in part of that weight.", "The remaining notes are on the crystal's structure and ground state.", "Another structure of this formula, one built by analogy in space group I4/mmm, lies 67 meV per atom below the crystal."]}, "run_times": {"this_property": ["Our DFT code, r²SCAN single point with density of states (6 atoms, 320 k-points, 2,025-point k-mesh for the density of states): 46 s on 4 vCPUs (Intel Xeon)."]}}